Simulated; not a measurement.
{"formula": "Sc3ZnC4", "space_group": "Immm", "property": "optical response and colour of a metal", "method": {"name": "r²SCAN", "program": "dft", "known_error": "In our tests on 21 metals, its reflectance near 633 nm missed the measured one by 4 percentage points in the median, but by 19 to 28 in copper, TiN and AuAl₂, and in an earlier test by 38 in VN."}, "notes": ["The spectrum is that of independent particles, without local fields or spin–orbit coupling. The free electrons' damping isn't calculated, but taken as 0.1 eV. The transitions between bands are smeared by 0.1 eV, and their lifetimes, which would smooth peaks and dips, are left out.", "A reflectance is a flat surface's at normal incidence, and the colour is that of its mirror reflection in daylight. They and ε are means over polarisations. The film is free-standing and has that mean ε, and the sunlight is AM1.5G. The sphere is far smaller than the wavelength, and a value for a range is a mean over photon energy.", "The lowest plasmon is taken as the first energy at which ε₁ rises through zero with an ε₂ under 2, or under 5 if that zero is sharp. The strongest peak of energy loss can lie far higher. Over 8 eV ε₁ often grazes zero, so the plasmon can be many eV wide, and another zero could have counted. Its energy hasn't been tested against measurement."], "structure": {"cell": {"a": 3.395, "b": 4.507, "c": 12.213}, "sites": [["Sc", "2a", 0, 0, 0], ["Sc", "4j", 0.5, 0, 0.3131], ["Zn", "2c", 0.5, 0.5, 0], ["C", "8l", 0, 0.3432, 0.3688]], "relaxed_in": "r²SCAN", "starting_structure": "a calculated one from the Alexandria database"}, "values": {"unscreened_plasma_energy_of_free_electrons_eV": 2.91, "least_unscreened_plasma_energy_over_polarisations_eV": 2.7, "polarisation_of_plasmon_and_onset": "along a", "lowest_plasmon_eV": 12.56, "interband_onset_eV": null, "reflectance_percent": {"450 nm": 36, "550 nm": 42, "633 nm": 40, "650 nm": 40}, "permittivity_at_633_nm": {"ε1": 3.3, "ε2": 11}, "interband_ε2": {"0.5 eV": 34, "0.75 eV": 27, "1 eV": 23, "1.25 eV": 24, "1.5 eV": 12, "2 eV": 11, "3 eV": 8.3, "5 eV": 9.0}, "colour_CIELAB": {"L*": 70, "a*": -2, "b*": 6, "C*": 6}, "sunlight_absorbed_by_an_opaque_piece_percent": 54, "daylight_through_a_10_nm_film_percent": 38, "width_of_hyperbolic_range_eV": 0.0, "absorption_of_a_small_sphere_in_water_um2_per_um3": {"400 to 700 nm": 19, "700 to 1350 nm": 8.2}, "mean_interband_ε2_from_800_to_2500_nm": 24}, "ground_state": {"method": "r²SCAN", "program": "dft", "energy_above_hull_meV_per_atom": 46, "magnetic_order": "none"}, "notes_on_the_results": {"notes": ["The free electrons' plasma energy is 2.91 eV (3.3 along a, 2.7 along b and 2.7 along c). The plasmon is given for light polarised along a, where the crystal conducts best. That polarisation's ε₁ first rises through zero at 1.00 eV, but with an ε₂ of 8.7 that is too damped to count as a plasmon. The lowest zero that is sharp, or has little loss, is the plasmon at 12.56 eV.", "Up to 8 eV, the mean ε₂ of the transitions between bands has a local peak of 9.5 at 5.1 eV. For light polarised along a, the ε₂ of the transitions between bands is already over 1 at 0.3 eV, the lowest energy that is looked at, so no onset is given. A clear window, in which it stays under 1 just above the plasmon, is looked for only where the plasmon lies under 5 eV.", "At 633 nm, by axis, ε is 6.2 + 9.2i along a, −0.81 + 12i along b and 4.5 + 12i along c. Depending on the polarisation, it reflects 34% along a, 47% along b and 40% along c, a contrast of 12 points by the unrounded values.", "Between 0.5 and 5 eV, a small sphere of it in water absorbs with its most prominent peak at 3.55 eV, where its cross-section for each volume is 37 μm² per μm³ and ε is −0.74 + 5.4i for the polarisation that absorbs most. The sphere's plasmon needs ε₁ near −3.5 and a small ε₂.", "From 1.12 eV to 2.43 eV, ε₁ is negative for one polarisation and positive for another, and that is the widest of several such stretches. But to count as hyperbolic it has to be larger in size than ε₂ in both, and no such range is 0.05 eV wide. Within that stretch it comes nearest at 1.55 eV, where ε is 4.0 + 7.4i along a, −6.9 + 13i along b and 0.68 + 16i along c."]}, "run_times": {"this_property": ["r²SCAN single point with independent-particle optics (8 atoms, 800 k-points, 400-point k-mesh for the optics, 77 bands, k·p interpolation between the k-points): 57 s on 4 vCPUs (AMD EPYC)."]}}